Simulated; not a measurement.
{"material": "amorphous SiO₂/largely crystalline HfO₂ with an oxide layer of 75% Eu and 25% Pr", "family": "dipole layers between amorphous silica and largely crystalline hafnia", "design": {"dopant": "Eu", "codopant": "Pr", "share": 25}, "added_cations_1e14_per_cm2": {"Eu": 5.44, "Pr": 1.81}, "method": "Learned potentials made this structure. NEP89 quenched the two films, and PET-MAD relaxed them, and then, with every mass set to 25 u, melted the middle of the stack at 5000 K, held it at 3200 K for 4.5 ps, cooled it to 1400 K in 9 ps and then to 100 K, and relaxed it. r²SCAN in VASP at 420 eV (PAW, Γ point, dipole correction) then relaxed it for up to 12 steps, towards 0.12 eV/Å. Atoms tagged 0 stayed where the potentials put them, and those tagged 2 moved as one body. A threshold shift is the vacuum step of a blank, which is the same stack with a layer of HfO₂, less this stack's. The learned potential is poor for open 4f shells, so it melted Y in place of Eu, and only the DFT relaxation tells the two apart. There Eu is trivalent, with its 4f electrons held in the core, so their levels are left out of the gap. The learned potential is poor for open 4f shells, so it melted La in place of Pr, and only the DFT relaxation tells the two apart. There Pr is trivalent, with its 4f electrons held in the core, so their levels are left out of the gap. Our DFT code has no PAW file of Eu, Gd or Yb with 4f in the core, so VASP calculated these cells. The undoped ones are our DFT code's.", "check_against_measurements": "This method missed its check: for six elements, differences between mean shifts were 0.32 V off, where 0.25 was allowed and predicting no change gives 0.44. That supports a large change's direction, and not its size. The other quantities are unchecked. No measured shift was compared for Eu. No measured shift was compared for Pr.", "limits": "There is no silicon channel, gate metal or fixed charge, and the layer was put at the interface by hand. The potentials have no explicit long-range electrostatics. PET-MAD's energies favour large dipoles more than r²SCAN's do, so it probably exaggerates differences between layers. The slab's free faces can set its gap. The melt's height is fixed by an assumed volume for each oxide, which the added thickness mostly repeats.", "note": "This is one small glass. Its step scatters from glass to glass by 0.6 to 1.2 V, depending on the layer, so only the mean of many is a prediction. A state's shares are of its weight inside VASP's PAW spheres, and another division would give other shares.", "caution": "Some of these results are doubtful; see the notes after them.", "zero_of_the_shifts": "The blank only adds HfO₂ to HfO₂, which should shift nothing, yet its vacuum step lies 0.26 ± 0.05 V from that of the stack with no layer, for an unknown cause. So the zero of these shifts is unsure by about that much, and those from the blank were mostly more negative than the measured ones.", "threshold_shift_of_all_cells_V": {"mean": -0.383, "standard_error": 0.066, "cells": 128, "mean_from_the_stack_with_no_layer": -0.118}, "r2SCAN": {"vacuum_step_hafnia_less_silica_eV": -1.19, "slab_gap_eV": 3.689, "highest_filled_state_shares": {"Si": 0.0, "O": 0.88, "Hf": 0.03, "Eu": 0.08, "Pr": 0.0}, "lowest_empty_state_shares": {"Si": 0.01, "O": 0.16, "Hf": 0.22, "Eu": 0.37, "Pr": 0.25}, "threshold_shift_V": -0.902, "largest_force_left_eV_per_angstrom": 0.182, "dopants": {"Eu": {"effective_coordination_number": 5.78, "oxygen_bond_angstrom": 2.315, "share_of_its_oxygens_on_Si": 0.32, "share_of_its_oxygens_on_Hf": 0.68}, "Pr": {"effective_coordination_number": 4.39, "oxygen_bond_angstrom": 2.353, "share_of_its_oxygens_on_Si": 0.22, "share_of_its_oxygens_on_Hf": 0.67}}, "Si_O_Si_bridges": 44, "oxygens_on_one_Si": 8, "O_O_bonds": 0}, "structure_from_the_learned_potentials": {"cell_angstrom": [10.5, 10.5, 29.0], "elements": "Si O Si Si Si O O O O Si O O Si O O O O O Si O O Si O O Si Si O Si O Si O O O O Si O O Si O Si O O O Si Si O Si Si Si O Si O O O Si O O O O O O O O Si O O O O O Si O O O Hf Hf Hf Hf Hf Hf O Hf O Hf O O O O O Hf Hf O O O O Hf O O O Hf O O O O O Hf O O O O Hf Hf Hf Hf O O O O O O O O Hf O Hf O O O Hf O O O O Hf O O O O Hf O Hf O O Hf O O Eu Pr O Eu O O O O Eu Eu O O O Eu Pr O O O Eu", "tags": "11110110001110111110001100100110001001000111100100111100011001000011011112122121111121212221122221111212121121221211221111211221112211222222122211111111111111111111", "positions_angstrom": [[7.839, 8.579, 11.939], [6.481, 8.706, 12.793], [5.197, 7.73, 13.006], [2.264, 7.228, 9.273], [8.864, 7.868, 6.189], [8.821, 9.932, 11.835], [1.616, 5.932, 10.008], [5.533, 2.681, 6.527], [7.373, 4.471, 5.887], [2.384, 2.802, 8.742], [8.776, 7.599, 12.914], [9.199, 3.818, 10.143], [4.947, 4.93, 11.531], [10.433, 10.126, 8.418], [4.334, 10.002, 10.215], [8.657, 1.05, 9.657], [9.859, 7.784, 10.062], [3.244, 1.732, 9.556], [8.462, 7.478, 9.334], [9.747, 3.645, 5.238], [7.304, 3.575, 8.331], [9.928, 2.061, 5.618], [5.45, 6.219, 12.37], [10.16, 6.416, 14.931], [4.35, 5.27, 8.647], [6.373, 3.944, 7.037], [2.302, 8.368, 10.427], [0.784, 9.171, 7.405], [3.167, 4.187, 8.527], [1.836, 5.373, 11.511], [10.04, 1.84, 11.647], [6.188, 0.344, 5.508], [8.029, 0.079, 7.353], [1.421, 7.861, 8.091], [0.009, 3.146, 10.772], [2.064, 2.247, 7.279], [4.922, 0.519, 7.861], [5.818, 2.05, 11.821], [10.311, 8.581, 6.268], [8.949, 4.845, 6.02], [3.718, 6.763, 8.726], [8.685, 8.287, 15.657], [4.867, 7.393, 14.514], [8.505, 4.533, 8.88], [4.603, 0.875, 9.413], [1.906, 10.106, 6.722], [2.13, 1.106, 6.146], [8.677, 0.989, 11.283], [5.07, 1.144, 6.36], [5.334, 5.141, 7.378], [3.249, 9.442, 11.262], [3.97, 8.476, 12.319], [5.694, 1.765, 10.201], [7.964, 5.928, 9.434], [7.746, 10.481, 5.748], [3.649, 1.097, 5.562], [9.071, 6.394, 5.514], [5.241, 5.033, 9.966], [5.784, 3.692, 12.158], [9.815, 1.931, 7.247], [0.899, 1.515, 5.147], [4.632, 1.431, 12.683], [9.45, 4.824, 7.576], [9.256, 0.728, 8.186], [8.181, 7.773, 7.674], [7.981, 8.925, 5.308], [3.335, 4.737, 11.708], [7.386, 1.595, 12.039], [8.751, 1.072, 5.03], [8.688, 7.02, 14.549], [7.405, 8.204, 10.414], [0.993, 2.863, 9.538], [1.671, 9.506, 19.471], [7.105, 9.124, 23.54], [5.328, 5.805, 18.6], [8.855, 6.54, 22.442], [5.352, 1.288, 22.439], [5.333, 0.41, 18.47], [5.353, 6.537, 22.442], [3.866, 4.324, 18.568], [7.315, 2.635, 19.71], [0.053, 9.388, 17.474], [3.478, 3.182, 16.61], [0.688, 3.091, 14.345], [1.852, 10.419, 23.91], [8.849, 7.05, 20.349], [0.108, 5.131, 21.962], [3.724, 9.656, 18.136], [0.104, 9.126, 23.541], [1.853, 6.538, 22.446], [0.1, 10.38, 21.957], [6.979, 7.126, 18.406], [2.448, 1.532, 15.969], [3.602, 10.375, 21.955], [0.104, 3.874, 23.543], [7.105, 2.401, 22.151], [1.851, 2.724, 23.966], [8.562, 9.312, 19.094], [0.185, 2.53, 19.787], [3.612, 1.708, 18.275], [6.769, 4.462, 19.078], [8.855, 7.975, 23.968], [3.651, 7.148, 18.478], [5.353, 10.416, 23.912], [7.049, 8.267, 20.046], [0.105, 7.657, 22.151], [1.948, 1.541, 20.389], [6.21, 9.732, 17.057], [8.852, 10.417, 23.916], [3.393, 8.48, 19.947], [8.855, 1.289, 22.441], [3.604, 9.124, 23.54], [10.467, 8.411, 19.428], [1.853, 7.978, 23.97], [3.419, 4.019, 14.673], [5.451, 9.522, 19.922], [7.106, 10.374, 21.955], [3.603, 7.65, 22.154], [2.095, 6.834, 16.11], [5.352, 6.932, 20.382], [0.515, 8.996, 14.044], [8.25, 9.806, 17.014], [0.103, 2.408, 22.148], [0.587, 8.22, 15.79], [1.612, 4.2, 16.796], [7.104, 7.651, 22.152], [8.85, 5.166, 23.913], [3.381, 2.89, 19.977], [1.816, 7.12, 20.302], [1.61, 3.98, 19.784], [5.354, 2.724, 23.965], [3.6, 5.123, 21.959], [1.976, 0.138, 17.593], [8.892, 0.794, 16.037], [7.101, 5.125, 21.957], [3.603, 2.401, 22.152], [5.352, 5.166, 23.915], [3.602, 3.873, 23.543], [8.855, 2.725, 23.969], [1.851, 1.29, 22.437], [1.515, 6.462, 12.634], [5.354, 7.976, 23.966], [7.104, 3.872, 23.541], [1.853, 5.167, 23.922], [0.551, 1.552, 18.114], [0.467, 8.452, 12.021], [10.127, 2.629, 16.231], [7.574, 5.906, 14.736], [5.578, 5.0, 14.901], [5.102, 6.064, 16.689], [2.109, 10.31, 11.973], [0.843, 4.106, 11.771], [5.364, 1.94, 20.233], [1.526, 5.152, 14.681], [4.036, 8.076, 16.412], [9.28, 3.627, 18.736], [5.38, 3.304, 16.244], [10.474, 6.847, 18.184], [8.637, 5.706, 18.654], [2.42, 1.706, 13.58], [2.256, 9.411, 16.062], [8.923, 1.648, 20.401], [7.125, 1.357, 18.29], [1.914, 5.725, 18.36]]}, "structure_after_r2SCAN": {"cell_angstrom": [10.5, 10.5, 29.0], "elements": "Si O Si Si Si O O O O Si O O Si O O O O O Si O O Si O O Si Si O Si O Si O O O O Si O O Si O Si O O O Si Si O Si Si Si O Si O O O Si O O O O O O O O Si O O O O O Si O O O Hf Hf Hf Hf Hf Hf O Hf O Hf O O O O O Hf Hf O O O O Hf O O O Hf O O O O O Hf O O O O Hf Hf Hf Hf O O O O O O O O Hf O Hf O O O Hf O O O O Hf O O O O Hf O Hf O O Hf O O Eu Pr O Eu O O O O Eu Eu O O O Eu Pr O O O Eu", "tags": "11110110001110111110001100100110001001000111100100111100011001000011011112122121111121212221122221111212121121221211221111211221112211222222122211111111111111111111", "positions_angstrom": [[7.875, 8.599, 11.936], [6.509, 8.763, 12.768], [5.269, 7.723, 12.916], [2.272, 7.244, 9.264], [8.864, 7.868, 6.189], [8.836, 9.961, 11.824], [1.606, 5.947, 9.972], [5.533, 2.681, 6.527], [7.373, 4.471, 5.887], [2.384, 2.802, 8.742], [8.815, 7.645, 12.946], [9.221, 3.84, 10.147], [4.995, 4.959, 11.489], [10.433, 10.126, 8.418], [4.398, 10.015, 10.22], [8.66, 1.063, 9.651], [9.861, 7.789, 10.041], [3.265, 1.74, 9.555], [8.46, 7.481, 9.33], [9.747, 3.645, 5.238], [7.304, 3.575, 8.331], [9.928, 2.061, 5.618], [5.6, 6.281, 12.183], [10.305, 6.459, 14.961], [4.35, 5.27, 8.647], [6.373, 3.944, 7.037], [2.353, 8.398, 10.396], [0.784, 9.171, 7.405], [3.167, 4.187, 8.527], [1.85, 5.412, 11.473], [10.072, 1.846, 11.624], [6.188, 0.344, 5.508], [8.029, 0.079, 7.353], [1.421, 7.861, 8.091], [0.032, 3.16, 10.768], [2.064, 2.247, 7.279], [4.922, 0.519, 7.861], [5.858, 2.069, 11.806], [10.311, 8.581, 6.268], [8.949, 4.845, 6.02], [3.718, 6.763, 8.726], [8.804, 8.318, 15.698], [4.974, 7.26, 14.395], [8.504, 4.536, 8.883], [4.63, 0.89, 9.413], [1.906, 10.106, 6.722], [2.13, 1.106, 6.146], [8.7, 1.015, 11.276], [5.07, 1.144, 6.36], [5.334, 5.141, 7.378], [3.305, 9.451, 11.249], [3.992, 8.451, 12.299], [5.728, 1.791, 10.184], [7.958, 5.931, 9.436], [7.746, 10.481, 5.748], [3.649, 1.097, 5.562], [9.071, 6.394, 5.514], [5.263, 4.966, 9.925], [5.794, 3.713, 12.154], [9.815, 1.931, 7.247], [0.899, 1.515, 5.147], [4.7, 1.411, 12.658], [9.45, 4.824, 7.576], [9.256, 0.728, 8.186], [8.181, 7.773, 7.674], [7.981, 8.925, 5.308], [3.38, 4.86, 11.709], [7.43, 1.652, 12.038], [8.751, 1.072, 5.03], [8.834, 7.076, 14.582], [7.421, 8.218, 10.417], [0.994, 2.85, 9.528], [1.869, 9.537, 19.379], [7.347, 9.155, 23.366], [5.556, 5.789, 18.471], [9.097, 6.571, 22.268], [5.595, 1.319, 22.265], [5.534, 0.429, 18.36], [5.595, 6.568, 22.269], [4.129, 4.317, 18.485], [7.513, 2.658, 19.566], [0.224, 9.526, 17.415], [3.698, 3.144, 16.517], [0.83, 3.096, 14.3], [2.094, 10.45, 23.736], [9.074, 7.031, 20.127], [0.35, 5.162, 21.788], [3.915, 9.722, 18.086], [0.346, 9.158, 23.367], [2.095, 6.569, 22.272], [0.342, 10.411, 21.783], [7.112, 7.184, 18.195], [2.717, 1.478, 15.902], [3.844, 10.406, 21.781], [0.346, 3.905, 23.369], [7.347, 2.432, 21.977], [2.093, 2.756, 23.793], [8.748, 9.334, 18.996], [0.43, 2.634, 19.648], [3.824, 1.733, 18.18], [7.043, 4.472, 18.885], [9.097, 8.006, 23.794], [3.944, 7.196, 18.412], [5.595, 10.448, 23.738], [7.262, 8.234, 19.89], [0.347, 7.688, 21.977], [2.157, 1.58, 20.236], [6.349, 9.786, 16.903], [9.094, 10.448, 23.742], [3.598, 8.543, 19.84], [9.097, 1.32, 22.267], [3.846, 9.155, 23.366], [10.652, 8.484, 19.319], [2.096, 8.009, 23.796], [3.607, 3.883, 14.568], [5.693, 9.514, 19.781], [7.348, 10.405, 21.782], [3.845, 7.681, 21.98], [2.278, 6.845, 16.061], [5.644, 6.879, 20.253], [0.594, 9.01, 14.097], [8.393, 9.931, 16.949], [0.345, 2.439, 21.974], [0.764, 8.238, 15.838], [1.872, 4.159, 16.706], [7.347, 7.682, 21.978], [9.093, 5.197, 23.739], [3.604, 2.911, 19.856], [2.051, 7.173, 20.181], [1.884, 4.016, 19.703], [5.596, 2.756, 23.791], [3.842, 5.154, 21.786], [2.167, 0.172, 17.529], [9.05, 0.83, 15.884], [7.343, 5.156, 21.783], [3.845, 2.432, 21.978], [5.594, 5.197, 23.741], [3.844, 3.904, 23.369], [9.097, 2.756, 23.795], [2.093, 1.321, 22.263], [1.512, 6.506, 12.579], [5.596, 8.007, 23.792], [7.346, 3.903, 23.367], [2.096, 5.198, 23.748], [0.785, 1.626, 18.0], [0.505, 8.533, 12.021], [10.255, 2.67, 16.211], [7.761, 5.921, 14.809], [5.782, 4.884, 14.757], [5.198, 5.953, 16.573], [2.186, 10.342, 11.967], [0.898, 4.12, 11.737], [5.61, 1.953, 20.084], [1.732, 5.15, 14.595], [4.307, 8.113, 16.325], [9.611, 3.722, 18.474], [5.617, 3.221, 16.192], [10.738, 7.023, 17.972], [8.854, 5.809, 18.198], [2.539, 1.67, 13.595], [2.43, 9.397, 16.042], [9.16, 1.785, 20.246], [7.393, 1.293, 18.202], [2.162, 5.773, 18.238]]}, "notes_on_the_results": {"known_limit": "Where our DFT code holds a lanthanide's 4f shell in the core, it uses pslibrary's PAW files with an added f projector. That projector was set by agreement with VASP, so a repeat in VASP isn't wholly independent. "}, "run_times": ["melt and quench of 2 cells with the learned potential PET-MAD, 64 runs (164 atoms): 2,054 to 5,279 s each on 4 vCPUs (AMD EPYC, Intel Xeon).", "r²SCAN relaxation in VASP, 128 runs (164 atoms): 1,186 to 5,922 s each on 16 vCPUs (AMD EPYC, Intel Xeon).", "HSE06 single point in VASP, 4 runs (164 atoms): 1,214 to 2,394 s each on 16 vCPUs (AMD EPYC)."]}